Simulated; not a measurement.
{"formula": "Mn3Cl7F", "space_group": "Cm", "property": "magnetic ground state among collinear orders", "method": {"name": "r²SCAN+U+rVV10 (U = 1.7 eV on Mn)", "program": "dft", "known_error": "On oxides and halides with a U in our tests, it told rightly whether a magnet has a net moment or is an antiferromagnet in 158 of 184, missed measured ordered moments by 0.3 μB on average, and gave an order to 10 of 11 that really have none. Its competing phases and elements may have used any of our builds. Put on one zero, their energies agreed within 0.13 meV per atom in nine of ten, but about one magnetic run in fifty ended in another state."}, "notes": ["The moments are spins alone, and a site's is that within a sphere whose radius is about 0.4 of its atom's shortest bond.", "A label such as Mn1 counts that element's sites, in the structure's order.", "The polarisation is averaged over about 0.1 eV."], "caution": "Some of these results are doubtful; see the notes after them.", "structure": {"cell": {"a": 12.038, "b": 7.02, "c": 7.942, "beta": 134.55}, "sites": [["Mn", "2a", 0, 0, 0], ["Mn", "4b", 0.2481, 0.2458, 0.0102], ["Cl", "2a", 0.4352, 0, 0.2336], ["Cl", "2a", 0.566, 0, 0.7902], ["Cl", "2a", 0.9604, 0, 0.272], ["Cl", "4b", 0.2113, 0.2494, 0.256], ["Cl", "4b", 0.2872, 0.2508, 0.7661], ["F", "2a", 0.0907, 0, 0.847]], "relaxed_in": "r²SCAN+U+rVV10 (U = 1.7 eV on Mn)", "starting_structure": "a calculated one from the Alexandria database"}, "values": {"magnetic_order": "ferromagnetic", "kind_of_order_is_decided_in_this_method": false, "net_moment_μB_per_formula_unit": 13.0, "magnetisation_T": 0.63, "site_moments_μB": {"Mn1": 4.2, "Mn2": 3.75, "Cl1": -0.08, "Cl2": -0.08, "Cl3": 0.11, "Cl4": -0.03, "Cl5": -0.03, "F": 0.11}, "spin_polarisation_at_fermi_level_percent": 100, "whole_band_gap_of_the_insulating_spin_eV": 3.54, "list_of_orders": [{"order": "parallel spins", "energy_meV_per_magnetic_atom": 0}, {"order": "spins opposed in none of the Mn1–Mn2 pairs at 3.40 Å, all at 3.57 Å and none of the Mn2–Mn2 pairs at 5.68 Å", "energy_meV_per_magnetic_atom": 1.6}, {"order": "spins opposed in none of the Mn1–Mn2 pairs at 3.40 Å, none at 3.57 Å and all of the Mn2–Mn2 pairs at 5.68 Å", "energy_meV_per_magnetic_atom": 1.8}, {"order": "spins opposed in all of the Mn1–Mn2 pairs at 3.40 Å, all at 3.57 Å and all of the Mn2–Mn2 pairs at 5.68 Å", "energy_meV_per_magnetic_atom": 1.9}]}, "ground_state": {"method": "r²SCAN+U+rVV10", "program": "dft", "energy_above_hull_meV_per_atom": 46}, "notes_on_the_results": {"notes": ["By their coarse meshes of k-points, the list's energies can be several meV off.", "The magnetic order is undecided, since the lowest states are too close to rank with confidence. One of them has opposed spins and no net moment, and the values are for another.", "This is the lowest state found from 18 collinear starts. The list's distances and energies, per Mn, are from rougher runs with fewer k-points, on the structure relaxed from parallel spins. With the two compared states relaxed and with the full k-points, the best other state lies 0.8 meV per Mn higher. The gap depends on the order: in r²SCAN+U+rVV10 and on the same k-points, another state, with opposed spins and no net moment, has a gap of 0.50 eV. The list leaves out further states, from +2.0 up.", "The electrons with a U may settle in several states, and this is the lowest that a search found in this cell.", "It is a half-metal, with its gap in the minority spin.", "The crystal comes out as a metal with its U, which suits insulators: a U favours moments, and an order of charges or orbitals that would open a gap can be missed."]}}